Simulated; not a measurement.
{"step": "RuO(C2H5)F3* + H* → RuOF3* + C2H6*", "face": "Ru(0001)", "about": "Part of a network of reactions for the thermal atomic layer deposition of Ru on itself. The slab was cut from the crystal at rev-vdW-DF2's lattice (a = 2.711, c = 4.276 Å), and is 6.4 Å thick, with its lowest 50% of atoms held. In rev-vdW-DF2's tests of this slab with Cl, CO and an adatom, a finer k-mesh than the energies' moved an energy of adsorption by up to 0.01 eV (0.5%), a wider cell (where the site was the same) by 0.01 eV (0.6%), and more held layers by 0.07 eV (3.3%), where the percentages are of those energies' mean size.", "method": "Plane-wave PAW DFT in our DFT code. rev-vdW-DF2 made the structures and vibrations, from starts that learned potentials proposed, and r²SCAN+rVV10, optB88-vdW and RPBE are single points on those structures. optB88-vdW is close kin to rev-vdW-DF2, so their agreement shows little, and RPBE has no dispersion, so it binds large fragments too weakly. A star marks what is adsorbed. Each fragment is alone in its cell on a clean face, where a film that grows is crowded and rough. Energies are electronic, with no zero-point energy unless they say so. The slab is Ru64, with its lowest 32 atoms held, in a cell of 1.02 nm² by 25 Å, with a dipole correction. Its k-mesh is 2×2 shifted for structures and 3×3 shifted for energies, which are extrapolated from a Gaussian smearing of 0.2 eV. Each energy had a search for lower electronic states. rev-vdW-DF2's also tested for a magnet, and the other methods have spin only where it found one. Wavenumbers are with the slab held still, so by the reduced mass the stretch of a bond to one of its atoms is too low, by up to about half where that atom is much the lighter. Reactants and products are each at their lowest found, and apart, from runs that aren't among those timed here. Atoms count as bonded within 1.22 times the sum of their covalent radii plus 0.1 Å, and hollows of different stacking aren't told apart.", "search": "The learned potential PET-MAD began 18 scans and 40 guesses with the bonds half made, and refined the lowest, which it also tried at 24 other places. Another learned potential climbed from 32 copies of the lowest tops. DFT tried 3 of the lowest paths, and a lower one may exist. Moves between sites and conformers are taken to be faster than the step. One calculator jumped between all these structures, which is the likely cause of any warning on its trajectory's energy.", "known_errors": ["Against 15 barriers of small molecules on Ru, Rh, Ir and NiAl, derived from measurements (three are those of functionals that match molecular beams, one of them RPBE), the mean absolute error was 0.41 eV (46% of the mean size) in rev-vdW-DF2, 0.50 (55%) in r²SCAN+rVV10, 0.35 (39%) in optB88-vdW and 0.16 (18%) in RPBE. On average rev-vdW-DF2 put the 7 from the gas 0.56 eV (77%) too low, the 5 splittings on the surface 0.29 eV (31%) too low and the 3 recombinations 0.28 eV (22%) too high. In rev-vdW-DF2, 29 differences between them of over 0.2 eV (0.87 on average) were 58% off, and 86% had the right sign. So rev-vdW-DF2 missed our pass mark (0.2 eV and 25%, with differences under 50% off and 85% right in sign). RPBE met it. Trends between faces are barely tested. No measured case had a halogen, a precursor or a large ligand, or was on Mo or a silicide.", "In all 26 whole reactions that were checked against tabulated enthalpies (of metal halides, carbonyls and RuO₄), all four methods put the way from the gaseous precursor to the film too far uphill, by a mean 1.6 to 1.9 eV a molecule (47% to 57% of the mean size). Their spread doesn't show this error, and how it's shared among the steps is unknown.", "A random 162 steps were searched again on PET-MAD alone, about three times as hard and from another seed. In rev-vdW-DF2 its top was over 0.1 eV lower (about 14% of a typical barrier) in 24, and that much higher in 11. Only 10 of the lower ones were converged saddles that lead to the products, and those were at most 0.5 eV lower.", "As a test of the program alone, VASP made r²SCAN+rVV10 single points on the same structures for 1099 steps of smaller fragments without spin. Its barriers differed from our DFT code's by a mean 0.004 eV (0.6% of their mean size), and by at most 0.03."], "outcome": "On the lowest proposed path DFT couldn't converge this step's saddle, so the barrier is only an estimate, which may be too high or too low. The top is no stationary point: DFT relaxed it with its reacting coordinates held where PET-MAD's path was highest, and with springs on any other bond within the adsorbate that was about to part. ", "reaction_energy_eV": {"rev-vdW-DF2": 0.16, "r²SCAN+rVV10": 0.22, "optB88-vdW": -0.02, "RPBE": -0.4, "range": "0.62 eV, 310% of their mean size (0.24 eV without RPBE)", "signs": "differ, but only by RPBE's"}, "in_rev-vdW-DF2": {"apart": {"RuO(C2H5)F3*": "Ru to 3 Ru; C to 1 Ru; H to 1 Ru; F to 1 Ru (×2); O to 2 Ru", "H*": "H to 3 Ru", "RuOF3*": "Ru to 2 Ru; F to 1 Ru (×2); O to 1 Ru", "C2H6*": "no bond to the slab"}, "at_the_top": {"bonds_to_the_slab_Å": {"Ru1–Ru(s)": [2.52, 2.95, 2.97], "F9–Ru(s)": [2.12], "F10–Ru(s)": [2.15], "F11–Ru(s)": [2.17], "O12–Ru(s)": [2.02, 2.1, 2.34]}, "own_bonds_Å": {"Ru1–C2": 2.19, "C2–C5": 1.51, "Ru1–F9": 2.06, "Ru1–F10": 2.02, "Ru1–F11": 2.13, "Ru1–O12": 2.09, "Ru1–H13": 1.59}, "bader_charge_e": -1.57, "bader_charges_e": {"Ru1": 1.14, "C2": -0.1, "C5": 0.04, "F9": -0.63, "F10": -0.62, "F11": -0.65, "O12": -0.88}, "work_function_eV": {"clean": 5.3, "with_it": 4.92}, "d_band_centre_of_the_bonded_atoms_when_clean_eV": -1.46, "largest_move_of_a_slab_atom_Å": 0.11, "wavenumbers_cm-1": "504i 49 69 83 90 110 155 165 185 205 239 250 293 308 315 321 339 362 410 445 465 498 563 758 935 975 1025 1167 1211 1359 1428 1429 1444 2103 2920 2966 2993 3024 3041"}}, "run_times": ["a search for a fragment's poses with the learned potential PET-MAD (76 atoms): 616 s on 16 vCPUs (AMD EPYC).", "a search for a step's saddles with the learned potential PET-MAD (77 atoms): 1,696 s on 16 vCPUs (AMD EPYC).", "rev-vdW-DF2 search for a saddle and its ends in our DFT code, with the learned potential PET-MAD choosing the steps (77 atoms): 855 s on 16 vCPUs (AMD EPYC).", "rev-vdW-DF2 relaxation of a slab in our DFT code (64 atoms): 29 s on 16 vCPUs (AMD EPYC).", "rev-vdW-DF2 single point on a slab in our DFT code, with a search for lower electronic states, 3 runs (64 to 77 atoms): 18 to 390 s each on 16 vCPUs (AMD EPYC).", "r²SCAN+rVV10 single point on a slab in our DFT code, with a search for lower electronic states, 2 runs (64 to 77 atoms): 115 to 255 s each on 16 vCPUs (AMD EPYC).", "optB88-vdW single point on a slab in our DFT code, with a search for lower electronic states, 2 runs (64 to 77 atoms): 35 to 84 s each on 16 vCPUs (AMD EPYC).", "RPBE single point on a slab in our DFT code, with a search for lower electronic states, 2 runs (64 to 77 atoms): 31 to 57 s each on 16 vCPUs (AMD EPYC).", "searches for saddles and their ends with a learned potential, and not DFT (77 atoms): 55 s on one shared H100.", "rev-vdW-DF2 force constants of an adsorbate by finite differences in our DFT code, 3 runs (77 atoms): 586 to 1,156 s each on 16 vCPUs (AMD EPYC, Intel Xeon)."]}